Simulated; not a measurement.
{"reaction": "[La(OiPr)3]2 → 2 La(OiPr)3", "what": "Splitting the dimer of triisopropoxolanthanum, in the gas", "ligands": {"OiPr": "isopropoxo"}, "about": "Each species is calculated as one uncharged molecule in vacuum, in its lowest form found, whatever its form in a real solid, liquid or vapour. Molecules are chosen to fill series, and some have never been made.", "series": ["Splitting the dimer of M(OiPr)3, in the gas", "Splitting the dimer of LaZ3, in the gas"], "method": {"program": "The DFT code, in Gaussian basis sets, with all electrons and scalar relativity (X2C).", "structures": "Shapes, conformers and spins were searched with the learned potential OrbMol-v2. The lowest few of each spin were then relaxed in PBE0-D3(BJ), which also gave the harmonic vibrations. That used x2c-TZVPPall on C and H, and the energies' basis on other atoms.", "energies": "Single points on those structures, each with a search for lower electronic states, in x2c-TZVPPall (quadruple zeta from K on) with added diffuse functions, and with no counterpoise correction. Open shells are unrestricted, and so is a singlet where that lowers it. Each species has the spin that is lowest in ωB97M-V, which is the main method. ωB97M(2) is a double hybrid.", "thermal_terms": "An ideal gas at 1 bar, of rigid rotors with PBE0-D3(BJ)'s unscaled harmonic vibrations. The entropy of modes under about 100 cm⁻¹ is damped by Grimme's formula. Only one conformer counts, so entropies and free energies of floppy molecules are rough. All the methods share these terms, and the spin–orbit shift.", "charges_and_bond_orders": "Intrinsic charges and spin populations come from the DFT code's own form of intrinsic atomic orbitals, and bond orders are Wiberg–Mayer indices in similar orbitals.", "spin_orbit_coupling": "Its shift is that of self-consistent two-component PBE0, in a triple-zeta basis with spin–orbit core potentials on heavy atoms. A light degenerate radical has its first-order lowering instead, and a free F, Cl or Br atom has its hydride's shift plus that lowering (an atom's from the DFT code's built-in PBE atom)."}, "check_against_measurements": "This reaction counts as unchecked, as the check had too few cases like it. On 20 measured enthalpies of splitting dimers (halides of Li, Na, K, Al, Ga, In, Sn and Fe, and Al2Me6), ωB97M-V is off by a mean of 5 kJ/mol (3.1%), and passes the marks that were set beforehand.", "check_of_the_search": "Of 139 random reactions that were searched again, with 2.5 times the effort and other random starts, 0 of 263 species and 2 of 32 saddles came out over 4 kJ/mol lower. The largest fall in a barrier was 41 kJ/mol (13%). The reaction enthalpies moved by a mean of 0.1 kJ/mol (0.04%). That leaves out 1 whose repeat hadn't ended.", "products_less_reactants": {"enthalpy_at_298_K_kJ_per_mol": {"ωB97M-V": 236.5, "PBE0-D3(BJ)": 219.9, "r²SCAN-D4": 212.4, "ωB97M(2)": 239.3}, "agreement": "The 4 values agree on its sign. They span 27 kJ/mol, or 11% of ωB97M-V's.", "its_parts_kJ_per_mol": {"ωB97M-V electronic energy": 241.4, "spin–orbit shift": -0.5, "PBE0-D3(BJ) zero-point energy": -2.9, "heating to 298 K": -1.5}, "PBE0-D3(BJ)_entropy_at_298_K_J_per_mol_K": 239, "ωB97M-V_Gibbs_energy_at_1_bar_kJ_per_mol": {"298 K": 165, "500 K": 114, "700 K": 63}, "D3(BJ)_dispersion's_part_of_PBE0's_value_kJ_per_mol": 37.4}, "ceilings_on_the_rate": {"method": "A rough ceiling, as no path was searched: the equilibrium constant, times the rate at which the two products would rejoin if every collision of hard spheres 5 Å across did so, and at most kT/h. A barrier to rejoining, a change of spin or the need to line up makes the real rate lower, perhaps by powers of ten. It's the forward rate alone, in the high-pressure limit, so a small molecule at a reactor's pressure can be far slower, and a surface far faster. The rates aren't checked against measurements, and an error of 10 kJ/mol changes one 8-fold at 300 °C. The methods share their entropies, whose error can be tenfold too, and isn't in the spread.", "200 °C": {"log10_of_the_rate_per_s": {"ωB97M-V": -4.1, "PBE0-D3(BJ)": -2.3, "r²SCAN-D4": -1.5, "ωB97M(2)": -4.4}, "spread_across_methods_in_powers_of_ten": 3.0, "in_ωB97M-V": {"set_by": "the products' parting", "ΔH_kJ_per_mol": 234, "log10_of_the_prefactor_of_exp(−ΔH/RT)_per_s": 21.7}}, "300 °C": {"log10_of_the_rate_per_s": {"ωB97M-V": 0.5, "PBE0-D3(BJ)": 2.0, "r²SCAN-D4": 2.7, "ωB97M(2)": 0.2}, "spread_across_methods_in_powers_of_ten": 2.5, "in_ωB97M-V": {"set_by": "the products' parting", "ΔH_kJ_per_mol": 232, "log10_of_the_prefactor_of_exp(−ΔH/RT)_per_s": 21.6}}, "400 °C": {"log10_of_the_rate_per_s": {"ωB97M-V": 3.7, "PBE0-D3(BJ)": 5.0, "r²SCAN-D4": 5.6, "ωB97M(2)": 3.5}, "spread_across_methods_in_powers_of_ten": 2.1, "in_ωB97M-V": {"set_by": "the products' parting", "ΔH_kJ_per_mol": 230, "log10_of_the_prefactor_of_exp(−ΔH/RT)_per_s": 21.6}}}, "species": [{"species": "[La(OiPr)3]2", "name": "triisopropoxolanthanum dimer", "formula": "C18H42La2O6", "spin": "singlet", "starts_relaxed": {"by the learned potential": 104, "by DFT, until clearly higher": 4}, "in_PBE0-D3(BJ)": {"bonds_to_the_centre": [{"ligand": "OiPr", "count": 4, "distances_Å": {"La–O": 2.159}, "bond_order": 0.96, "relaxed_force_constant_N_per_m": 223, "ligand's_intrinsic_charge_e": -0.42}, {"ligand": "OiPr", "count": 2, "binds": "bridging", "distances_Å": {"La–O": [2.4, 2.419]}, "sum_of_those_bonds'_orders": 0.95, "ligand's_intrinsic_charge_e": -0.4}], "angles_degrees": {"O–La–O": [75, 109, 111, 116, 119]}, "distance_between_the_centres_Å": 3.812, "bond_order_between_the_centres": 0.0, "centre's_charge_e": {"intrinsic": 1.24, "Bader": 2.2}, "dipole_moment_D": 0.12, "highest_filled_level_eV": -6.95, "orbital_gap_eV": 6.32, "zero_point_energy_kJ_per_mol": 1531.5, "entropy_at_298_K_J_per_mol_K": 1014, "strongest_harmonic_infrared_bands_[cm⁻¹,km/mol]": [[1021, 518], [1191, 884], [1204, 318], [2959, 316], [3119, 406]], "atoms_Å": "La 0.000 0.000 0.000; C 0.613 -4.139 -0.818; C -0.592 -3.495 -0.152; C -0.858 -4.101 1.216; O -0.405 -2.120 -0.043; H 1.505 -3.980 -0.205; H 0.787 -3.695 -1.800; H 0.473 -5.215 -0.947; H -1.472 -3.688 -0.787; H 0.005 -3.942 1.868; H -1.045 -5.176 1.147; H -1.727 -3.629 1.678; C 0.410 2.444 -3.452; C -0.867 2.113 -2.697; C -1.508 3.366 -2.122; O -0.603 1.199 -1.682; H 0.221 3.136 -4.276; H 0.855 1.536 -3.864; H 1.134 2.906 -2.775; H -1.577 1.663 -3.409; H -0.821 3.848 -1.421; H -2.423 3.112 -1.584; H -1.758 4.085 -2.907; C 4.076 1.613 -0.524; C 3.341 0.343 -0.134; C 2.898 -0.432 -1.366; O 2.230 0.648 0.677; H 3.413 2.275 -1.085; H 4.426 2.155 0.359; H 4.951 1.393 -1.140; H 4.029 -0.298 0.436; H 3.747 -0.707 -1.994; H 2.227 0.178 -1.984; H 2.395 -1.365 -1.089; La 1.890 2.147 2.520; C 0.387 5.947 1.360; C 1.816 5.441 1.251; C 2.269 5.379 -0.199; O 1.931 4.188 1.845; H -0.289 5.270 0.830; H 0.078 5.992 2.406; H 0.280 6.944 0.928; H 2.470 6.152 1.782; H 1.630 4.691 -0.759; H 2.219 6.360 -0.678; H 3.297 5.017 -0.261; C 4.610 2.416 5.789; C 3.351 1.569 5.694; C 2.335 1.967 6.751; O 2.792 1.670 4.423; H 5.086 2.316 6.768; H 5.329 2.114 5.026; H 4.364 3.469 5.631; H 3.634 0.519 5.874; H 2.042 3.012 6.613; H 1.440 1.346 6.671; H 2.740 1.855 7.760; C -1.020 2.672 3.821; C -1.426 1.648 2.770; C -2.460 2.226 1.819; O -0.294 1.207 2.056; H -0.595 3.565 3.347; H -0.296 2.250 4.528; H -1.878 3.002 4.410; H -1.871 0.789 3.292; H -3.351 2.560 2.355; H -2.040 3.077 1.278; H -2.779 1.482 1.084"}}, {"species": "La(OiPr)3", "name": "triisopropoxolanthanum", "formula": "C9H21LaO3", "spin": "singlet", "starts_relaxed": {"by the learned potential": 48, "by DFT, until clearly higher": 2}, "in_PBE0-D3(BJ)": {"bonds_to_the_centre": [{"ligand": "OiPr", "count": 3, "distances_Å": {"La–O": 2.14}, "bond_order": 1.01, "relaxed_force_constant_N_per_m": 229, "ligand's_intrinsic_charge_e": -0.41}], "angles_degrees": {"O–La–O": [109, 110, 112]}, "centre's_charge_e": {"intrinsic": 1.22, "Bader": 2.14}, "dipole_moment_D": 3.05, "highest_filled_level_eV": -6.96, "orbital_gap_eV": 5.81, "zero_point_energy_kJ_per_mol": 764.3, "entropy_at_298_K_J_per_mol_K": 627, "strongest_harmonic_infrared_bands_[cm⁻¹,km/mol]": [[1018, 383], [1174, 368], [1189, 370], [2963, 232], [3121, 235]], "atoms_Å": "La 0.000 0.000 0.000; C -2.008 2.427 2.726; C -2.335 0.975 2.418; C -2.076 0.080 3.618; O -1.598 0.536 1.319; H -0.952 2.522 2.995; H -2.194 3.052 1.851; H -2.610 2.804 3.556; H -3.406 0.911 2.169; H -2.306 -0.959 3.375; H -2.683 0.377 4.477; H -1.022 0.137 3.906; C 2.233 -1.775 2.916; C 1.799 -2.509 1.658; C 0.944 -3.720 1.989; O 1.105 -1.646 0.812; H 2.818 -2.421 3.575; H 1.353 -1.429 3.467; H 2.841 -0.905 2.659; H 2.705 -2.860 1.138; H 0.043 -3.405 2.522; H 1.486 -4.430 2.619; H 0.640 -4.233 1.075; C 1.174 4.094 -0.272; C 2.034 2.845 -0.156; C 2.753 2.789 1.181; O 1.254 1.704 -0.332; H 0.667 4.118 -1.238; H 0.414 4.095 0.514; H 1.774 5.001 -0.174; H 2.795 2.878 -0.952; H 3.409 3.652 1.320; H 2.024 2.779 1.996; H 3.357 1.883 1.250"}}], "notes_on_the_results": {"remarks": ["The dimer is bridged by 2 OiPr."]}, "run_times": ["search over shapes, conformers and spins, with the learned potential OrbMol-v2, 2 runs (34 to 68 atoms): 282 to 2,731 s each on 4 vCPUs (AMD EPYC).", "PBE0-D3(BJ) relaxations and vibrations, in the DFT code (68 atoms): 219 s on one H200.", "single points in four functionals, with PBE0's charges and bond orders, in the DFT code (68 atoms): 59 s on one H200.", "PBE0-D3(BJ) relaxations and vibrations, in the DFT code (34 atoms): 726 s on 16 vCPUs (AMD EPYC).", "single points in four functionals, with PBE0's charges and bond orders, in the DFT code (34 atoms): 305 s on 16 vCPUs (AMD EPYC).", "PBE0 single points without and with spin–orbit coupling, in the DFT code (68 atoms): 63 s on 32 vCPUs (AMD EPYC).", "PBE0 single points without and with spin–orbit coupling, in the DFT code (34 atoms): 39 s on 16 vCPUs (AMD EPYC)."]}